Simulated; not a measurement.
{"formula": "BaSrPdF6", "space_group": "Aea2", "property": "refractive index and optical absorption", "method": {"name": "r²SCAN by independent particles, moved to HSE06's gap, without excitons, local fields, phonons or spin–orbit coupling", "program": "dft", "known_error": "In our tests on 54 crystals with direct gaps over 1.2 eV, it missed the refractive index measured below the gap by 3% on average, while Abbe numbers were about a quarter too high, and absorption near the edge was often only half the measured."}, "notes": ["If this gap lies between the filled and the empty d levels of Pd, excitations within that shell can absorb light far below it.", "The onsets share the error of HSE06's gap. We have no test on such crystals, and in our tests on nine compounds of Pd, Pt or Ir without moments, none an oxide, fluoride or chloride, HSE06 missed the measured gap by 0.3 eV on average, either way.", "Coordinates of k are in the reciprocal axes of the conventional cell.", "The remaining notes are on the crystal's structure and ground state.", "In our tests on compounds of Rh, Ir, Pd, Pt or Au with oxygen or a halogen, the gap in r²SCAN was typically 30 to 50% narrower than HSE06's, which may itself be too wide."], "caution": "Some of these results are doubtful; see the notes after them.", "values": {"refractive_index_at_long_wavelengths": 1.55, "electronic_permittivity": 2.41, "refractive_index_at_589_nm": 1.57, "refractive_index_at_589_nm_by_polarisation": {"along a": 1.55, "along b": 1.55, "along c": 1.59}, "birefringence_at_long_wavelengths": 0.032, "birefringence_at_589_nm": 0.035, "abbe_number": 62, "onset_of_direct_absorption_at_1_per_μm_eV": 4.39, "onset_above_band_gap_eV": 0.38, "onset_of_direct_absorption_at_10_per_μm_eV": 6.96, "direct_absorption_at_589_nm_per_μm": 0, "efficiency_of_an_ideal_solar_cell_0.5_μm_thick_by_direct_absorption_percent": 0.0}, "structure": {"cell": {"a": 5.979, "b": 5.985, "c": 16.951}, "sites": [["Ba", "4a", 0, 0, 0], ["Sr", "4a", 0, 0, 0.3238], ["Pd", "4a", 0, 0, 0.6678], ["F", "8b", 0.1621, 0.1617, 0.5837], ["F", "8b", 0.165, 0.1646, 0.751], ["F", "8b", 0.2479, 0.2572, 0.4066]], "relaxed_in": "r²SCAN", "starting_structure": "a calculated one from the Materials Project"}, "ground_state": {"method": "r²SCAN", "program": "dft", "energy_above_hull_meV_per_atom": 14, "magnetic_order": "none"}, "notes_on_the_results": {"notes": ["Every transition is moved up by 1.93 eV, which makes the least direct gap 4.04 eV, as in HSE06. The band gap in HSE06 is 4.01 eV, and without phonons nothing is absorbed between the two.", "The transition across r²SCAN's least direct gap, at the zone-boundary point k = (0.5, 0.5, 0.5), is forbidden or nearly so: its Kane energy 2|p|²/m is under 0.01 eV. No transition at that point up to 3.0 eV higher has a mean Kane energy of 1 eV.", "Direct absorption that is under 1 per μm, but can still matter in a thick piece, begins at the least direct gap of 4.04 eV.", "Some polarisation reaches 1 per μm at 4.38 eV, but from 4.50 to 6.76 eV none does, and only at 6.79 eV do they all. By axis, it is first reached at 4.38 eV along a, 4.38 eV along b and 6.79 eV along c. In between, the strongest absorption falls back to 0.00 per μm, at 5.00 eV.", "Up to 11 eV, the mean ε₂, smoothed, has peaks of 1.3 at 7.3 eV and 4.2 at 8.6 eV.", "A weaker band lies below the main absorption, and the onset at 1 per μm may be either's."]}, "run_times": {"this_property": ["HSE06 single point with band energies (18 atoms, 36 k-points, bands at 4 k-points): 48 s on 16 vCPUs (AMD EPYC).", "r²SCAN single point with independent-particle optics, 2 runs (18 atoms, 75 k-points): 51 s (1 k-point for the optics, 58 empty bands) and 8.0 min (92 empty bands) on 4 vCPUs (AMD EPYC).", "Together these used 48 vCPU-minutes."]}}